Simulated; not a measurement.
{"formula": "CaP2O6", "space_group": "Cc", "property": "point defect", "of": {"defect": "La on Ca's site", "site": ["Ca", "4a", -0.0005, 0.432, 0.508]}, "method": {"name": "r²SCAN supercell at one k-point, searched from several starting structures in PBEsol, corrected for its size, and set against HSE06's band edges", "program": "VASP 6.6.1, with our DFT code for the band edges and the permittivity, and pydefect 0.10.1 for the correction"}, "notes": ["This La has its usual valence at a charge of +1, so at −1 and −3 the last electrons may be trapped on the host's atoms beside it. Only the nearest neighbours are listed, so longer bonds may be left out.", "The remaining notes are on the crystal's structure and ground state.", "A real form can lie above another if it is made at high pressure or temperature. DFT can also misrank two forms, as r²SCAN puts rutile above anatase, and hcp Co above bcc.", "The gap in r²SCAN is typically 20 to 30% too narrow, by our tests."], "caution": "Some of these results are doubtful; see the notes after them.", "structure": {"cell": {"a": 13.694, "b": 20.015, "c": 6.757, "beta": 94.62}, "sites": [["Ca", "4a", 0, 0.0526, 0], ["Ca", "4a", -0.0005, 0.432, 0.508], ["Ca", "4a", 0.2429, 0.3096, 0.5157], ["Ca", "4a", 0.2569, 0.1919, 0.9923], ["P", "4a", 0.0733, 0.2939, 0.1738], ["P", "4a", 0.0854, 0.1681, 0.6642], ["P", "4a", 0.1696, 0.0703, 0.3736], ["P", "4a", 0.1854, 0.4452, 0.8353], ["P", "4a", 0.3173, 0.445, 0.1964], ["P", "4a", 0.3497, 0.0674, 0.6288], ["P", "4a", 0.4196, 0.1774, 0.3646], ["P", "4a", 0.4368, 0.3131, 0.8367], ["O", "4a", 0.0163, 0.2299, 0.2362], ["O", "4a", 0.0295, 0.3059, 0.951], ["O", "4a", 0.0558, 0.3516, 0.3047], ["O", "4a", 0.0768, 0.146, 0.873], ["O", "4a", 0.1029, 0.0159, 0.2922], ["O", "4a", 0.109, 0.4895, 0.9065], ["O", "4a", 0.1126, 0.1048, 0.5414], ["O", "4a", 0.1565, 0.2236, 0.6451], ["O", "4a", 0.1522, 0.3902, 0.6963], ["O", "4a", 0.1785, 0.2745, 0.1696], ["O", "4a", 0.2069, 0.1196, 0.2351], ["O", "4a", 0.2505, 0.4124, 0.0183], ["O", "4a", 0.2586, 0.0347, 0.502], ["O", "4a", 0.2658, 0.4856, 0.7288], ["O", "4a", 0.3183, 0.1124, 0.7867], ["O", "4a", 0.3172, 0.4007, 0.3732], ["O", "4a", 0.3396, 0.2787, 0.8297], ["O", "4a", 0.3515, 0.2301, 0.4209], ["O", "4a", 0.4037, 0.1073, 0.4674], ["O", "4a", 0.4174, 0.0121, 0.6981], ["O", "4a", 0.4175, 0.4629, 0.1406], ["O", "4a", 0.4217, 0.1623, 0.1483], ["O", "4a", 0.4393, 0.3802, 0.745], ["O", "4a", 0.4789, 0.3134, 0.0656]], "relaxed_in": "r²SCAN", "starting_structure": "a measured one from the Crystallography Open Database"}, "values": {"stable_charges": null, "transition_levels": null, "formation_energy_with_fermi_level_at_valence_band_top_eV": null, "formation_energy_with_fermi_level_in_mid_gap_eV": null}, "ground_state": {"method": "r²SCAN", "program": "our DFT code", "energy_above_hull_meV_per_atom": 18, "magnetic_order": "none"}, "notes_on_the_results": {"notes": ["Charges from +1 to −3 were calculated, in a supercell of 144 atoms whose images lie 13.5 Å apart. There, at one mean-value k-point, away from Γ, VASP relaxed 24 defect structures with PBEsol, and then, with r²SCAN, the best at each charge that the defect held. A relaxation stops, often at its first step in the second functional, once it is predicted to gain under 4 meV more in the first or 8 meV in the second, and that gain is counted. One that runs out of steps may have up to 50 meV left. The size correction (after Kumagai and Oba) uses a static permittivity of 5.8 to 13.6 by axis. Of three sites it is on the one that is lowest at a charge of +1, by 0.03 and 0.07 eV in PBEsol. Its other charges were started only there, and on another site its levels may differ. Of the four sites that Ca has, only three were calculated.", "The band edges are HSE06's, by our DFT code, 7.7 eV apart. Aligned by the mean electrostatic potential, HSE06's valence-band top lies 0.84 eV below r²SCAN's, and its conduction-band bottom 0.35 eV above r²SCAN's, whose gap is 6.50 eV with the supercell's settings. Unless it is said below, a deep level stays put while those edges move, so its depth changes by that edge's shift.", "The defect's levels aren't settled, since at a charge of 0 a run didn't finish or didn't settle, and at a charge of −1, −2 and −3 the whole cell rearranged. Started from the same rearrangement, the perfect supercell gains nothing that matters in PBEsol, so the rearrangement is the defect's own, and reaches too far for this cell.", "The study goes on without counting those runs of the defect, so none of the numbers below is settled. That leaves no calculated state at a charge of −2, though one there may be stable. It may lie far lower, so any formation energy below may be far too high, and any charge beyond those that were calculated is a guess. As the Fermi level rises through the gap, the defect's charge goes from +1 to −1, then −3. (+1/−1) lies 5.61 eV above the valence-band top and 2.08 eV below the conduction-band bottom. It takes more than one electron at once (negative U), and there the charge 0 lies 0.88 eV higher. (−1/−3) isn't settled: at a charge of −2, a state that holds its hole may be missing. Whatever that state's energy, the charges −1 and −3 cross 6.99 eV above the valence-band top and 0.70 eV below the conduction-band bottom. The charge of −1 may not be stable at all, since the state at a charge of −2 may lie lower. A missing state could only deepen the donor level.", "At a charge of +1, it has 8 O at 2.37 to 2.83 Å, where Ca had 7 O at 2.29 to 2.93 Å. At a charge of −1, it has 7 O at 2.42 to 2.72 Å, where Ca had 6 O at 2.29 to 2.55 Å, and one O atom has moved 1.1 Å away from the defect's site. At a charge of −3, it has 7 O at 2.32 to 2.75 Å and 1 P at 2.60 Å, where Ca had 6 O at 2.29 to 2.55 Å, and lies 0.4 Å off the site, and one O atom has moved 1.8 Å off its site.", "Formation energy, not settled: 0.73 eV with the Fermi level in mid-gap (−3.12 eV at the valence-band top and −0.99 eV at the conduction-band bottom), under the conditions of growth that favour the defect most, with chemical potentials, counted from the elements at 0 K, of −7.79 eV for La and −5.87 eV for Ca, in equilibrium with elemental P, solid Ca₄P₆O₁₉ from the Materials Project, solid Ca₂P₆O₁₇ from the Materials Project and solid LaP₅O₁₄ from the Materials Project. Where the energy is below zero, the defect would form until it had moved the Fermi level. These energies put the crystal 2 meV per atom above its competing phases of other formulas, which is within the functional's error, so it is taken as level with them, which narrows the chemical potentials' range or fixes them.", "At a charge of 0, −1, −2 and −3 at least one starting structure didn't settle, or rearranged the whole cell, and is left out. Where La has a partly filled d or f shell, its levels are less sure, since r²SCAN misplaces such a shell.", "These further numbers aren't settled. States at a charge of −1, −2 and −3 aren't counted, since the whole cell rearranged. If they are counted, then by r²SCAN's own states, at +1, 0, −1, −2 and −3, the metastable (−2/−3) lies 3.73 eV below the conduction-band bottom, (+1/−3) lies 2.30 eV below the conduction-band bottom, the uncounted state at a charge of −1 misses being stable by 0.03 eV and the uncounted state at a charge of −2 misses being stable by 1.44 eV.", "The remaining notes are on the crystal's structure and ground state.", "The crystal lies 18 meV per atom above another structure of this formula, a measured one (COD 4000621) in space group Cc too but with its atoms arranged differently."], "on_the_method": {"known_error": "Twenty donors' levels were 0.15 eV from measured ones on average, but the seven deeper than 0.1 eV were 0.4 off and the worst 1.4; formation energies were 0.5 eV off for Schottky and Frenkel pairs, nearly all in halides, and a like calculation of neutral oxygen vacancies was 0.8 eV off."}}, "run_times": {"this_property": ["Our DFT code, r²SCAN single point (72 atoms, 12 k-points): 14 s on 16 vCPUs (AMD EPYC).", "Our DFT code, HSE06 single point with band energies (72 atoms, 6 k-points, bands at 1 k-point): 6.5 min on 32 vCPUs (AMD EPYC).", "Our DFT code, r²SCAN single point with band energies (72 atoms, 24 k-points, bands at 4 k-points): 42 s on 16 vCPUs (AMD EPYC).", "Our DFT code, r²SCAN DFPT Γ-point phonons, permittivity and Born charges with their ground state (72 atoms, 12 k-points, further k-points of its own for the field's response): 9.6 min on 16 vCPUs (AMD EPYC).", "pydefect, finite-size charge corrections, 29 runs: 2 to 3 s each on 4 vCPUs, summing to 73 s.", "Its runs, timed or not, include those on the perfect crystal, and any on an element, but not those behind its hull of competing phases."]}}